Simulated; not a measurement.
{"formula": "MgZn7Se8", "space_group": "F-43m", "property": "point defect", "of": {"defect": "Zr on Mg's site"}, "method": {"name": "DD-RSH-CAM supercell at one k-point, with the atoms relaxed from where r²SCAN left them after a search in PBEsol, and corrected for its size, with r²SCAN's changes of energy in a larger supercell of 128 atoms", "program": "VASP 6.6.1, with our DFT code for the band gap and the permittivities, and pydefect 0.10.1 for the correction", "known_error": "Only four levels of V to Ni in semiconductors were checked, which were 0.5 eV from measured ones on average and up to 1.2; those tests had no larger supercell, no relaxation in the hybrid and no 4d or 5d guest. This method failed a later check on impurities of many sorts, though it would have passed without the cases in Ge. It missed 6 of 24 measured levels, and we allowed at most a fifth. With each missed one put at a band edge, it was off by 19% of the gap on average, and a guess of mid-gap by 28%. That leaves out 82 more, which it hadn't settled or hadn't been run for. Of the 17 in hosts other than Ge it missed 3, and was off by 14%, against that guess's 25%."}, "notes": ["Charges from +2 to 0 were calculated, in a supercell of 64 atoms whose images lie 11.4 Å apart. There, at one mean-value k-point, away from Γ, VASP relaxed eleven defect structures with PBEsol, and then, with r²SCAN, the best at each charge that the defect held. A relaxation stops, often at its first step in the second functional, once it is predicted to gain under 4 meV more in the first or 8 meV in the second, and that gain is counted. One that runs out of steps may have up to 50 meV left. The size correction (after Kumagai and Oba) uses a static permittivity of 9.1.", "VASP then relaxed the perfect cell and three of the defect's structures in DD-RSH-CAM, on the same lattice. The perfect cell's atoms moved by up to 0.01 Å, which gained 0.02 eV, and the defect's structures were given the same moves beforehand. The valence-band top is the perfect cell's highest level, moved by r²SCAN's step from its k-point to the true top, and the gap of 3.2 eV is DD-RSH-CAM's by our DFT code. DD-RSH-CAM's share of exact exchange falls from 100% at short range to 16% at long range, which is the inverse of the crystal's electronic permittivity, and is half way between at 0.4 Å.", "Each charge's spin was chosen at a k-point that splits degenerate levels, and in PBEsol unless another came close there, so a higher one may be the true one. Only the nearest neighbours are listed, so longer bonds may be left out.", "The remaining notes are on the crystal's structure and ground state.", "The gap in r²SCAN is typically 20 to 30% too narrow, by our tests."], "caution": "Some of these results are doubtful; see the notes after them.", "values": {"host_band_gap_eV": 3.17, "stable_charges": [2, 1, 0], "further_charges_may_be_stable": true, "transition_levels": [{"charges": "+2/+1", "above_valence_band_eV": 1.62, "below_conduction_band_eV": 1.54}, {"charges": "+1/0", "above_valence_band_eV": 2.67, "below_conduction_band_eV": 0.5}], "capture_of_a_carrier": {"charge_before": 1, "captures": "hole", "zero_phonon_line_eV": 1.62, "relaxation_energy_eV": 0.28, "mean_phonon_energy_meV": 29, "huang_rhys_factor": 9.8, "classical_barrier_to_nonradiative_capture_eV": 1.58, "emission_peak_if_radiative_eV": 1.34, "emission_width_at_300_K_eV": 0.3}}, "structure": {"cell": {"a": 11.402}, "sites": [["Mg", "4a", 0, 0, 0], ["Zn", "4b", 0.5, 0.5, 0.5], ["Zn", "24g", 0, 0.25, 0.25], ["Se", "16e", 0.128, 0.128, 0.128], ["Se", "16e", 0.6251, 0.6251, 0.6251]], "relaxed_in": "r²SCAN", "starting_structure": "an ordered model of a disordered alloy, made by putting other elements into a structure from the Materials Project or the Crystallography Open Database and relaxing it with the learned potential PET-OMat"}, "ground_state": {"method": "r²SCAN", "program": "our DFT code", "energy_above_hull_meV_per_atom": 9, "magnetic_order": "none"}, "notes_on_the_results": {"notes": ["With r²SCAN, VASP also relaxed the states that are stable or nearly so in a larger supercell, of 128 atoms whose images lie 16.1 Å apart, and corrected them likewise. That changed their energies by +0.06 eV at +2, +0.01 eV at +1 and +0.01 eV at 0. DD-RSH-CAM wasn't run in that cell, and its energies at those charges are given the same changes.", "As the Fermi level rises through the gap, the defect's charge goes from +2 to +1, then 0. (+2/+1) lies 1.62 eV above the valence-band top and 1.54 eV below the conduction-band bottom. (+1/0) lies 2.67 eV above the valence-band top and 0.50 eV below the conduction-band bottom. No negative state was found to be stable in the gap.", "Counting from the valence-band top, the study from r²SCAN's energies, in HSE06's gap of 2.5 eV, has (+2/+1) at 1.49 eV; (+1/0) at 2.31 eV. That puts (+2/+1) 1.00 eV and (+1/0) 0.18 eV below HSE06's conduction-band bottom.", "At a charge of +2, it has 4 Se at 2.52 Å, where Mg had 4 Se at 2.51 Å. At a charge of +1, with one unpaired electron and 87% of the atoms' spin on one Zr, it has 4 Se at 2.57 Å, where Mg had 4 Se at 2.51 Å. At a charge of 0, with two unpaired electrons and 86% of the atoms' spin on one Zr, it has 4 Se at 2.62 Å, where Mg had 4 Se at 2.51 Å.", "The defect's own relaxation in DD-RSH-CAM gained 0.10 eV at +2, 0.05 eV at +1 and 0.02 eV at 0.", "At a charge of +1 the defect can capture a hole from the valence-band top, which frees 1.62 eV. The atoms then move, by 1.4 amu^½ Å in mass-weighted distance, and give 0.28 eV to phonons, so the emission peaks at 1.34 eV. Of that relaxation, 0.10 eV is the correction for the cell's size, mostly for the ions' polarisation beyond it. The motion and its forces are only those within the cell. By the forces that set off that motion, the phonons' mean energy is 29 meV, and so the Huang–Rhys factor is 9.8. That makes the band 0.21 eV wide at half its height in the cold, and 0.30 eV at 300 K. The two states' parabolas cross 1.6 eV up, which is the classical barrier to capture without light. Any error in DD-RSH-CAM's gap passes into these energies. Stiff modes rule the phonons' mean energy, so the Huang–Rhys factor is a lower bound. This isn't the light of a transition within Zr's own d or f shells, which wasn't calculated. This hybrid's light wasn't checked against measurement.", "Where Zr has a partly filled d or f shell, its levels are less sure, since its starting structures and spins come from semilocal functionals, and a hybrid too can misplace such a shell. No run was made at a negative charge, since the search stops where PBEsol shows no level of the defect's own for more electrons, so such a state isn't ruled out.", "The functionals r²SCAN, HSE06 and DD-RSH-CAM agree that this defect can turn positive (a donor level), and that it is stable at a charge of +2, +1 and 0. A level counts here however deep it is, and needn't dope the crystal. Further charges may be stable in each. Of the levels that can be compared, (+1/0) differs most: r²SCAN, HSE06 and DD-RSH-CAM put it 93%, 95% and 84% of the way up their gaps, and differ by 11% of the gap. These results aren't independent: each hybrid starts from r²SCAN's structures and spins and tries no other charge, and r²SCAN takes HSE06's band edges.", "Across a series of dopants on Mg's site in this crystal, r²SCAN and HSE06 agree on the trend of the levels that both give as values. Among 6 dopants, 12 pairs of those levels have the same charges and lie at least 5% of the gap apart in some functional, and both put 12 of these pairs in the same order. That leaves out any level that one of them doesn't settle, on which they may agree less. On whether a dopant can turn positive, negative, both or neither anywhere in the gap, they agree for 6 of the 6 whose stable charges both give. DD-RSH-CAM has too few of those levels to be compared."]}, "run_times": {"this_property": ["Our DFT code, r²SCAN DFPT permittivity and Born charges with their ground state (16 atoms, 4×4×4 k-mesh, further k-points of its own for the field's response): 29 s on 16 vCPUs (AMD EPYC).", "Our DFT code, RPA@r²SCAN dielectric matrix at one q-point with its ground state (16 atoms, 1 k-point, 1,546 empty bands, 150 eV screening cutoff): 25 s on 16 vCPUs (AMD EPYC).", "Our DFT code, DD-RSH-CAM single point (16 atoms, 3×3×3 k-mesh): 38 s on 16 vCPUs (AMD EPYC).", "Our DFT code, DD-RSH-CAM's screened stand-in single point with band energies (16 atoms, 3×3×3 k-mesh, bands at 1 k-point): 72 s on 16 vCPUs (AMD EPYC).", "Our DFT code, r²SCAN single point (16 atoms, 3×3×3 k-mesh): 11 s on 4 vCPUs (AMD EPYC).", "Our DFT code, HSE06 single point with band energies (16 atoms, 3×3×3 k-mesh, bands at 1 k-point): 47 s on 16 vCPUs (AMD EPYC).", "Our DFT code, r²SCAN single point with band energies (16 atoms, 4×4×4 k-mesh, bands at 4 k-points): 15 s on 4 vCPUs (AMD EPYC).", "Our DFT code, r²SCAN DFPT Γ-point phonons, permittivity and Born charges with their ground state (16 atoms, 4×4×4 k-mesh, further k-points of its own for the field's response): 81 s on 16 vCPUs (AMD EPYC).", "pydefect, finite-size charge corrections, 13 runs: 1 to 3 s each on 4 vCPUs (AMD EPYC), summing to 27 s.", "Its runs, timed or not, include those on the perfect crystal, and the semilocal search for the defect's structures."]}}